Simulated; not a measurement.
{"formula": "Na5Cr(PO4)2F2", "space_group": "P-3", "property": "magnetic ground state among collinear orders", "method": {"name": "r²SCAN+U (U = 1 eV on Cr)", "program": "dft", "known_error": "On oxides and halides with a U in our tests, it told rightly whether a magnet has a net moment or is an antiferromagnet in 158 of 184, missed measured ordered moments by 0.3 μB on average, and gave an order to 10 of 11 that really have none. Its competing phases and elements may have used any of our builds. Put on one zero, their energies agreed within 0.13 meV per atom in nine of ten, but about one magnetic run in fifty ended in another state."}, "notes": ["The moments are spins alone, and a site's is that within a sphere whose radius is about 0.4 of its atom's shortest bond.", "A measured crystal that otherwise matches it is reported with a distortion to a lower symmetry, which the calculated one lacks.", "In our tests on oxides, the gap in r²SCAN with a U missed measured ones by 0.5 eV on average, and was about as often too wide as too narrow."], "caution": "Some of these results are doubtful; see the notes after them.", "structure": {"cell": {"a": 10.545, "c": 6.651}, "sites": [["Na", "1a", 0, 0, 0], ["Na", "1b", 0, 0, 0.5], ["Na", "2d", "1/3", "2/3", 0.0732], ["Na", "2d", "1/3", "2/3", 0.5082], ["Na", "3e", 0.5, 0, 0], ["Na", "6g", 0.1427, 0.3152, 0.2611], ["Cr", "3f", 0.5, 0, 0.5], ["P", "6g", 0.1832, 0.369, 0.7511], ["O", "6g", 0.0735, 0.6519, 0.7128], ["O", "6g", 0.0932, 0.2012, 0.7445], ["O", "6g", 0.1374, 0.434, 0.5741], ["O", "6g", 0.1711, 0.4311, 0.9521], ["F", "6g", 0.1404, 0.6236, 0.2983]], "relaxed_in": "r²SCAN+U (U = 1 eV on Cr)", "starting_structure": "a measured one from the Crystallography Open Database"}, "values": {"magnetic_order": "ferromagnetic", "kind_of_order_is_decided_in_this_method": false, "net_moment_μB_per_formula_unit": 3.0, "magnetisation_T": 0.16, "site_moments_μB": {"Cr": 2.41}, "list_of_orders": [{"order": "parallel spins", "energy_meV_per_magnetic_atom": 0}, {"order": "spins opposed in none of the Cr–Cr pairs at 5.27 Å and all at 6.65 Å", "energy_meV_per_magnetic_atom": 0.0}, {"order": "spins opposed in 2/3 of the Cr–Cr pairs at 5.27 Å and all at 6.65 Å", "energy_meV_per_magnetic_atom": 0.8}, {"order": "spins opposed in 2/3 of the Cr–Cr pairs at 5.27 Å and none at 6.65 Å", "energy_meV_per_magnetic_atom": 0.8}]}, "ground_state": {"method": "r²SCAN+U", "program": "dft", "energy_above_hull_meV_per_atom": 0}, "notes_on_the_results": {"notes": ["By their coarse meshes of k-points, the list's energies can be several meV off.", "The lowest orders that were compared lie within 1 meV per magnetic atom of each other, so in this method the crystal would order only below about 10 K, if at all, unless other pairs of spins couple more strongly.", "The crystal's relaxation began in space group P3 with 54 atoms in the primitive cell, and ended within 0.03 Å of the higher symmetry of space group P-3.", "The magnetic order is undecided, since the lowest states are too close to rank with confidence. One of them has opposed spins and no net moment, and the values are for another.", "This is the lowest state found from five collinear starts. The list's distances and energies, per Cr, are from rougher runs with fewer k-points, on the structure relaxed from parallel spins. With the two compared states relaxed and with the full k-points, the best other state lies within 0.1 meV per Cr of it. The list leaves out the state without moments, which lies at +3390."]}}